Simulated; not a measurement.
{"formula": "La2Rh4Sn3Bi", "space_group": "P-4m2", "property": "relaxed structure and formation energy", "method": {"name": "r²SCAN", "program": "our DFT code", "known_error": "On alloys and other crystals with few anions or none in our tests, it missed measured formation enthalpies by 0.05 eV per atom and volumes by 1.5% on average. Its competing phases and elements may have used any of our builds. Put on one zero, their energies agreed within 0.13 meV per atom in nine of ten, but about one magnetic run in fifty ended in another state."}, "notes": ["A learned potential took the relaxation's first steps, and DFT finished it. No distortion of lower symmetry was looked for, except any that an order of spins or orbitals brings, so the crystal may be unstable against one.", "The values with spin–orbit coupling rest on a further run, with no atom moved. All the others leave it out. In our tests on six compounds, our DFT code and VASP differed by 0.01 eV per atom on average in the coupling's effect on the formation energy.", "The hull is built from a list of measured and predicted phases of these elements, in the same method. Most of those were relaxed by a learned potential and then loosely by DFT, which in a few left the potential's cell as it was.", "In our tests the cohesive energies of 22 transition metals missed by 0.4 eV per atom on average, and a compound carries its elements' errors in proportion.", "Without spin–orbit coupling, which lowers free atoms of Tl, Pb, Bi and Po, the cohesive energy is too high.", "The states at the Fermi level are averaged over about 0.1 eV.", "A label such as Rh1 counts that element's sites, in the structure's order.", "Our list of phases has no other structure of this formula, so none was compared.", "r²SCAN puts grey tin, the reference for Sn, about 0.1 eV per atom too far below white tin, the metal (against the real difference in Mehl et al., arXiv:2010.07168). So a metal's formation energy can be about 0.1 eV too high for each Sn atom, as our fit to measured intermetallics also finds, with a wide scatter. That changes its energy above the hull only where elemental Sn is a competing phase."], "values": {"formation_energy_eV_per_atom": -0.747, "energy_above_hull_meV_per_atom": 70, "cohesive_energy_eV_per_atom": 4.92, "band_gap_eV": 0.0, "states_at_fermi_level_per_eV_per_atom": 0.6, "unenhanced_sommerfeld_coefficient_mJ_per_K2_per_mol_of_atoms": 1.42, "density_g_per_cm3": 9.35, "volume_Å3_per_atom": 22.29, "magnetic_order": "none", "formation_energy_with_spin_orbit_eV_per_atom": -0.732, "band_gap_with_spin_orbit_eV": 0.0, "states_at_fermi_level_with_spin_orbit_per_eV_per_atom": 0.6, "dimensions_of_bonding": 3, "is_polar": false, "nearest_neighbours_Å": {"Rh–Sn": 2.59, "Rh–Bi": 2.69, "La–Rh": 3.47}, "neighbours": {"La": "8 Rh (4 at 3.47 and 4 at 3.49 Å), 6 Sn (4 at 3.48 and 2 at 3.55 Å) and 2 Bi at 3.55 Å [1 more Sn at 3.94 Å]", "Rh1 and Rh2": "4 Sn at 2.65 Å, 4 Rh at 3.23 Å and 4 La at 3.47 Å", "Rh3": "3 Sn (1 at 2.59 and 2 at 2.69 Å), 2 Bi at 2.69 Å and 4 La at 3.49 Å", "Sn1": "4 Rh at 2.69 Å, 4 Bi at 3.23 Å and 4 La at 3.55 Å [distorted cuboctahedron]", "Sn2": "5 Rh (1 at 2.59 and 4 at 2.65 Å) and 4 La at 3.48 Å [1 more La at 3.94 Å]", "Bi": "4 Rh at 2.69 Å, 4 Sn at 3.23 Å and 4 La at 3.55 Å [distorted cuboctahedron]"}, "lowest_mixture_of_other_formulas": [{"formula": "LaRh3Sn2", "space_group": "P6mm", "share_of_atoms": 0.6, "formation_energy_eV_per_atom": -0.762, "structure_is_by_analogy": true}, {"formula": "LaBi", "space_group": "Fm-3m", "share_of_atoms": 0.2, "formation_energy_eV_per_atom": -1.312, "structure_is_from": "the Materials Project"}, {"formula": "RhSn", "space_group": "Pnma", "share_of_atoms": 0.2, "formation_energy_eV_per_atom": -0.488, "structure_is_by_analogy": true}], "energy_above_that_mixture_meV_per_atom": 70}, "structure": {"cell": {"a": 4.575, "c": 10.652}, "sites": [["La", "2g", 0, 0.5, 0.2455], ["Rh", "1a", 0, 0, 0], ["Rh", "1b", 0.5, 0.5, 0], ["Rh", "2g", 0, 0.5, 0.6324], ["Sn", "1c", 0.5, 0.5, 0.5], ["Sn", "2g", 0, 0.5, 0.8752], ["Bi", "1d", 0, 0, 0.5]], "relaxed_in": "r²SCAN", "before_relaxation": {"source": "a calculated one from the Alexandria database", "space_group": "P-4m2", "cell": {"a": 4.555, "c": 10.92}, "sites": [["La", "2g", 0, 0.5, 0.2463], ["Rh", "1a", 0, 0, 0], ["Rh", "1b", 0.5, 0.5, 0], ["Rh", "2g", 0, 0.5, 0.6366], ["Sn", "1c", 0.5, 0.5, 0.5], ["Sn", "2g", 0, 0.5, 0.8743], ["Bi", "1d", 0, 0, 0.5]]}}, "notes_on_the_results": {"notes": ["The formation energy is relative to double hcp La, fcc Rh, grey Sn and rhombohedral Bi.", "The RhSn in the mixture lies 27 meV per atom below a measured form, which is in space group P2_13 (COD 1538742).", "Weak moments appear on a coarse mesh of k-points, but not on the finest."]}, "run_times": {"relaxation_and_ground_state": ["The learned potential PET-MAD, first guess at the structure, which DFT may not use (10 atoms): 13 s on 4 vCPUs (AMD EPYC).", "Our DFT code, r²SCAN single point, 8 runs: from 12 s (10 atoms, 144 k-points, light settings) to 80 s (20 atoms, 72 k-points, spin-polarised, light settings) on 4 vCPUs (AMD EPYC), summing to 4.5 min.", "Our DFT code, r²SCAN single point, 8 runs (spin-polarised): from 15 s (10 atoms, 384 k-points) to 84 s (20 atoms, 72 k-points, light settings) on 16 vCPUs, summing to 5.7 min.", "Our DFT code, r²SCAN relaxation, 8 runs: from 27 s (10 atoms, 512 k-points, 5 steps) to 1.9 min (20 atoms, 256 k-points, spin-polarised, 8 steps) on 16 vCPUs, summing to 9.2 min.", "Our DFT code, r²SCAN single point with band energies (10 atoms, 196 k-points, bands at 121 k-points): 18 s on 16 vCPUs (AMD EPYC).", "Our DFT code, r²SCAN single point with density of states (10 atoms, 147 k-points, 1,176-point k-mesh for the density of states): 15 s on 16 vCPUs (AMD EPYC).", "Our DFT code, r²SCAN+SOC single point with density of states (10 atoms, 147 k-points, 1,176-point k-mesh for the density of states): 41 s on 16 vCPUs (AMD EPYC).", "Together these used 4.6 vCPU-hours."]}}